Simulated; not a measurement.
{"formula": "MgZn2N2", "space_group": "P-3m1", "property": "elastic stiffness", "method": {"name": "r²SCAN, from the stresses under strains of about 1% with the atoms relaxed, at 0 K", "program": "dft", "known_error": "In our tests of r²SCAN on semiconductors and insulators without moments, the bulk modulus was typically 6% from the measured one (167 crystals), and the shear modulus 4%, mostly too high (57)."}, "notes": ["The constants are the independent ones, in Voigt's notation, with x along a and y in the plane of a and b.", "The first three moduli are a polycrystal's, as Hill's means of Reuss's and Voigt's bounds, and they give the sound speeds and the Debye temperature. The hydrostatic bulk modulus is a single crystal's, in the limit of zero pressure. The minimum conductivity is Cahill's estimate of what vibrations alone would carry in the same solid fully disordered, at high temperature, and isn't the crystal's.", "An elastically stable crystal can still have unstable vibrations."], "caution": "Some of these results are doubtful; see the notes after them.", "values": {"bulk_modulus_GPa": 144, "shear_modulus_GPa": 65.8, "young_modulus_GPa": 171, "poisson_ratio": 0.3, "elastically_stable": true, "elastic_constants_GPa": {"C11": 273, "C12": 108, "C13": 91.0, "C33": 194, "C44": 76.2, "C14": -45.9}, "density_g_per_cm3": 5.6, "hydrostatic_bulk_modulus_GPa": 142, "bulk_modulus_bounds_GPa": [142, 147], "shear_modulus_bounds_GPa": [54.7, 76.9], "universal_anisotropy_index": 2.1, "bulk_over_shear_modulus": 2.19, "young_moduli_along_x_y_z_GPa": [160, 160, 150], "linear_compressibilities_along_x_y_z_per_TPa": [1.79, 1.79, 3.48], "longitudinal_sound_speed_km_per_s": 6.44, "transverse_sound_speed_km_per_s": 3.43, "mean_sound_speed_km_per_s": 3.83, "debye_temperature_K": 515, "minimum_lattice_thermal_conductivity_W_per_m_K": 1.5}, "structure": {"cell": {"a": 3.309, "c": 5.728}, "sites": [["Mg", "1a", 0, 0, 0], ["Zn", "2d", "1/3", "2/3", 0.3478], ["N", "2d", "1/3", "2/3", 0.7664]], "relaxed_in": "r²SCAN", "starting_structure": "a calculated one from the Alexandria database"}, "ground_state": {"method": "r²SCAN", "program": "dft", "energy_above_hull_meV_per_atom": 30, "magnetic_order": "none"}, "notes_on_the_results": {"notes": ["The crystal is so anisotropic that its polycrystal's shear modulus, and what follows from that, is only a rough guide.", "The remaining notes are on the crystal's structure and ground state.", "At its size, the gap in r²SCAN is typically 20 to 40% too narrow, by our tests, and can be under half the real one."]}, "run_times": {"this_property": ["r²SCAN relaxation in a fixed cell for the elastic constants, 4 runs (5 atoms, 1,029 k-points, 4 steps): 12 to 17 s each on 16 vCPUs (AMD EPYC), summing to 55 s."]}}